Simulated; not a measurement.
{"formula": "Zr5Ru4Au", "space_group": "P4/mmm", "property": "Bader charges", "method": {"name": "r²SCAN, with Bader's analysis of the density", "program": "our DFT code", "known_error": "In our tests on over 100 crystals, our DFT code's and VASP's mean charges of an element differed by 0.01 e in the median, and by about 0.3 e at most, in perchlorates, where our DFT code's match a calculation with all the electrons."}, "notes": ["Sites are numbered by element in the order of the structure's list, and are given only where an element's atoms differ by 0.05 e or more.", "A Bader charge is not an oxidation state: in a salt it's usually smaller, and in an alloy it also counts how the atoms share the space.", "Our own script averages the atoms' charges, and gives any maximum of the density on a bond between two like atoms of a non-metal or metalloid to those atoms.", "Electrons between the atoms, as in an electride, count as an atom's unless the density has a maximum there.", "The values leave out spin–orbit coupling."], "structure": {"cell": {"a": 3.243, "c": 16.983}, "sites": [["Zr", "1a", 0, 0, 0], ["Zr", "2g", 0, 0, 0.1933], ["Zr", "2g", 0, 0, 0.3871], ["Ru", "2h", 0.5, 0.5, 0.0962], ["Ru", "2h", 0.5, 0.5, 0.2899], ["Au", "1d", 0.5, 0.5, 0.5]], "relaxed_in": "r²SCAN", "starting_structure": "a calculated one from the Alexandria database"}, "values": {"mean_charges_e": {"Zr": 1.55, "Ru": -1.58, "Au": -1.41}, "charges_of_unlike_sites_e": {"Ru1": -1.56, "Ru2": -1.61}, "mean_basin_volumes_Å3": {"Zr": 13.4, "Ru": 21.8, "Au": 24.6}}, "ground_state": {"method": "r²SCAN", "program": "our DFT code", "energy_above_hull_meV_per_atom": 30, "magnetic_order": "none"}, "run_times": {"this_property": ["Our DFT code, r²SCAN single point with Bader charges (10 atoms, 484 k-points): 29 s on 4 vCPUs (AMD EPYC)."]}}